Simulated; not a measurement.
{"formula": "KCu2OsBr8", "space_group": "P-1", "property": "effective masses", "method": {"name": "r²SCAN+rVV10 without spin–orbit coupling or phonons, as the bare bands' conductivity masses, averaged over each edge's carriers at 300 K", "program": "The DFT code and BoltzTraP2 26.3.1", "known_error": "We have no test on magnets or on bands as narrow as its holes', whose masses depend strongly on the functional, and whose real carriers often hop as small polarons."}, "notes": ["A carrier's mass is the harmonic mean over directions.", "The distance to the next band is the least at one k-point, among the states within 0.1 eV of the edge.", "Spin–orbit coupling on its heavy atoms can change the masses markedly.", "The moments are held in their order, which a real crystal may have lost at 300 K. Another order, even of nearly the same energy, can halve or double a heavy mass.", "Values are capped at 50 mₑ. A heavier mass is only rough, and the interpolation's noise can make it far too light.", "The remaining notes are on the crystal's structure and ground state.", "r²SCAN binds monovalent Cu in halides too weakly against divalent Cu and the metal, by 0.3 to 0.5 eV for each Cu atom in our tests against measurement. So it makes the real CuCl, CuBr and CuI unstable, and halides with less Cu too stable.", "Without a U, the gap in r²SCAN+rVV10 of a compound with moments on an open d shell can be several times too narrow.", "The magnetic orders were compared without spin–orbit coupling, which is strong on Os, and can change which is lowest.", "r²SCAN+rVV10 can choose the wrong magnetic order, or give one to a crystal that really has none."], "caution": "Some of these results are doubtful; see the notes after them.", "structure": {"cell": {"a": 6.466, "b": 6.832, "c": 8.882, "alpha": 115.42, "beta": 95.34, "gamma": 95.3}, "sites": [["K", "1a", 0, 0, 0], ["Cu", "2i", 0.3674, 0.3573, 0.8293], ["Os", "1b", 0, 0, 0.5], ["Br", "2i", 0.0443, 0.7081, 0.2142], ["Br", "2i", 0.1637, 0.7895, 0.6299], ["Br", "2i", 0.3471, 0.2184, 0.5315], ["Br", "2i", 0.5169, 0.7362, 0.954]], "relaxed_in": "r²SCAN+rVV10", "starting_structure": "a calculated one from the Alexandria database"}, "values": {"electron_mass_mₑ": 1.9, "electron_masses_by_direction_mₑ": {"at 3° from [111]": 0.99, "at 17° from b": 1.7, "at 20° from [10−1]": "over 50"}, "electron_density_of_states_mass_mₑ": 2.9, "effective_density_of_conduction_states_at_300_K_per_cm3": 1.3e+20, "distance_to_the_next_conduction_band_of_its_spin_eV": 0.14, "hole_mass_mₑ": 4.9, "hole_masses_by_direction_mₑ": {"at 4° from [111]": 1.8, "at 10° from b": 23, "at 20° from [10−1]": "over 50"}, "hole_density_of_states_mass_mₑ": 8.2, "effective_density_of_valence_states_at_300_K_per_cm3": 5.9e+20, "distance_to_the_next_valence_band_of_its_spin_eV": 0.13}, "ground_state": {"method": "r²SCAN+rVV10", "program": "dft", "energy_above_hull_meV_per_atom": 58, "magnetic_order": "antiferromagnetic"}, "notes_on_the_results": {"notes": ["Electrons: 0.99 mₑ at 3° from [111], 1.69 at 17° from b and 81 at 20° from [10−1], with a harmonic mean of 1.86. Their density-of-states mass, with all bands and valleys, is 2.94 mₑ. At the edge's own wavevector, the next band of its spin lies 0.25 eV higher. Among the states within 0.1 eV of the edge, that vertical distance falls to about 0.14 eV.", "Holes: 1.78 mₑ at 4° from [111], 23.1 at 10° from b and 300 at 20° from [10−1], with a harmonic mean of 4.93. Their density-of-states mass, with all bands and valleys, is 8.25 mₑ. At the edge's own wavevector, the next band of its spin lies 0.34 eV lower. Among the states within 0.1 eV of the edge, that vertical distance falls to about 0.13 eV.", "The gap of these bands, 0.27 eV, is well under HSE06's, 0.88, so their edges may be other states than the real ones, or have other shapes.", "The magnetic cell is twice as large as the crystal's primitive cell. That folds the bands, so the next band can be the same one, brought from another wavevector.", "The remaining notes are on the crystal's structure and ground state.", "The crystal's relaxation moved far from the starting structure.", "The crystal's strongest bonds, judged by their lengths, formed layers before its relaxation, and now form a three-dimensional network."]}, "run_times": {"this_property": ["r²SCAN+rVV10 single point with band energies, 6 runs (24 atoms, 144 k-points, spin-polarised): from 65 s (bands at 1 k-point) to 5.2 min (bands at 277 k-points) on 16 vCPUs (Intel Xeon), summing to 19 min.", "BoltzTraP2, band interpolation and Boltzmann transport (24 atoms, 16 bands, 561 irreducible k-points): 16 s on 4 vCPUs (Intel Xeon).", "Together these used 5.1 vCPU-hours."]}}